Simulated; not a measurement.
{"formula": "CaTiSiO5", "space_group": "C2/c", "property": "lattice thermal conductivity", "of": {"temperature_K": 300}, "method": {"name": "the phonons' Boltzmann equation with three-phonon, four-phonon and isotope scattering, and wave-like tunnelling between branches, on forces from r²SCAN", "program": "The DFT code, phono3py 4.13 and FourPhonon 1.3, with our own scripts for the force constants", "known_error": "In our test of r²SCAN near 300 K on 44 crystals that are bonded in three dimensions, it lay typically 13% above single crystals' measured values and 50% above polycrystals', and one in ten was off by a factor of 2."}, "notes": ["The conductivity is a mean over directions, for the perfect lattice as it is at 0 K, whether or not that survives to this temperature.", "The force constants were fitted to the forces in 86 randomly displaced supercells, with Born charges found by perturbation theory with r²SCAN.", "The strongest bonds set the cubic forces' share, which says little of a loosely held atom.", "The carriers' medians are weighted by the heat that each mode carries, and that of the free path needn't be the product of the other two. These medians follow whichever modes still carry the heat, so more scattering can raise them.", "Branches are counted from the lowest at each wavevector.", "The phonons' mesh has 490 wavevectors, and a listed mode's share of the heat is that of all its equivalent wavevectors together. The modes nearest Γ also stand for the longer waves that the mesh misses, so their shares, and those of the lowest frequencies, depend on the mesh.", "Tunnelling between branches is in the conductivity, and is left out of the shares of the heat and of the medians.", "The grains' walls are taken to scatter every phonon. The values by axis within one grain have the bulk crystal's tunnelling.", "An element's sites are numbered in the order in which the structure lists them.", "Wavevectors q are in the reciprocal axes of the conventional cell.", "The remaining notes are on the crystal's structure and ground state.", "A measured crystal that otherwise matches it is reported with a distortion to a lower symmetry, which the calculated one lacks.", "In a wide-gap oxide of Ti, V, Nb, Ta, Mo or W, the gap in r²SCAN is typically 0 to 15% below the measured edge of absorption, by our tests."], "values": {"conductivity_W_per_m_K": 3.6, "conductivity_by_axis_W_per_m_K": {"a": 3.5, "b": 3.3, "c": 3.6}, "principal_conductivities_W_per_m_K": [3.3, 3.3, 4.1], "isotopically_pure_conductivity_W_per_m_K": 3.6, "conductivity_in_100_nm_grains_W_per_m_K": 3.2, "conductivity_by_axis_within_one_100_nm_grain_W_per_m_K": {"a": 3.0, "b": 2.9, "c": 3.4}, "frequency_below_which_heat_is_carried_in_100_nm_grains_cm-1": {"50%": 147, "90%": 493}, "percent_of_heat_by_the_lowest_three_branches_in_100_nm_grains": 37, "lattice_thermal_diffusivity_mm2_per_s": 1.4, "isochoric_heat_capacity_MJ_per_m3_K": 2.52, "heat_carriers": {"median_free_path_nm": 3.9, "median_speed_km_per_s": 3.5, "median_lifetime_ps": 1.3, "percent_of_heat_capacity_that_carries_half_the_heat": 2.8}, "frequency_below_which_heat_is_carried_cm-1": {"50%": 127, "90%": 435}, "percent_of_heat_by_frequency_cm-1": {"0 to 100": 41, "100 to 200": 26, "200 to 300": 13, "300 to 400": 8, "400 to 500": 3, "500 to 600": 3, "600 to 700": 3, "over 700": 2}, "percent_of_heat_by_branch": {"1": 16, "2": 16, "3": 13, "4": 6, "5": 7, "6": 3, "7 to 48": 39}, "modes_that_carry_the_most_heat": [{"branch": 3, "at": "q = (0, 1/5, 0)", "equivalent_wavevectors": 2, "frequency_cm-1": 74, "speed_km_per_s": 9.5, "lifetime_ps": 7.1, "percent_of_heat": 4.1}, {"branch": 1, "at": "q = (0, 0, 1/7)", "equivalent_wavevectors": 2, "frequency_cm-1": 28, "speed_km_per_s": 4.1, "lifetime_ps": 27, "percent_of_heat": 2.6}, {"branch": 2, "at": "q = (0, 0, 1/7)", "equivalent_wavevectors": 2, "frequency_cm-1": 40, "speed_km_per_s": 5.9, "lifetime_ps": 11, "percent_of_heat": 2.2}, {"branch": 2, "at": "q = (0, 1/5, 0)", "equivalent_wavevectors": 2, "frequency_cm-1": 38, "speed_km_per_s": 4.6, "lifetime_ps": 15, "percent_of_heat": 2.1}, {"branch": 1, "at": "q = (1/7, 0, 0)", "equivalent_wavevectors": 2, "frequency_cm-1": 32, "speed_km_per_s": 3.7, "lifetime_ps": 24, "percent_of_heat": 2.0}, {"branch": 2, "at": "q = (1/7, 0, 0)", "equivalent_wavevectors": 2, "frequency_cm-1": 38, "speed_km_per_s": 4.6, "lifetime_ps": 15, "percent_of_heat": 1.9}, {"branch": 2, "at": "q = (1/7, 0, −1/7)", "equivalent_wavevectors": 2, "frequency_cm-1": 46, "speed_km_per_s": 6.2, "lifetime_ps": 7.2, "percent_of_heat": 1.7}, {"branch": 1, "at": "q = (1/7, 1/5, −1/7)", "equivalent_wavevectors": 4, "frequency_cm-1": 52, "speed_km_per_s": 4.2, "lifetime_ps": 7.9, "percent_of_heat": 1.5}], "heat_capacity_weighted_anharmonic_linewidth_percent_of_frequency": 3.8, "cubic_forces_at_classical_thermal_displacements_percent_of_harmonic": 14, "four_phonon_percent_of_heat_carrying_phonons_scattering": 14, "tunnelling_percent_of_conductivity": 23}, "measured": ["Measured on CaTiSiO5 (titanite, P21/c): thermal conductivity 2.3 W/(m K) (298 K, average of literature measurements, mostly 20-35 C).", "Measured on CaTiSiO5 (sphene): thermal conductivity 2.34 W/(m K).", "Measured on CaTiSiO5 (titanite, P21/c): thermal conductivity 2.34 W/(m K) (293 K).", "Measured on CaTiSiO5 (sphene): thermal conductivity 2.33 W/(m K) (298 K)."], "structure": {"cell": {"a": 6.574, "b": 8.697, "c": 7.038, "beta": 113.81}, "sites": [["Ca", "4e", 0, 0.3296, 0.25], ["Ti", "4a", 0, 0, 0], ["Si", "4e", 0, 0.681, 0.25], ["O", "4e", 0, 0.0702, 0.25], ["O", "8f", 0.1013, 0.2125, 0.6169], ["O", "8f", 0.1853, 0.4352, 0.9102]], "relaxed_in": "r²SCAN", "starting_structure": "a calculated one from the Materials Project"}, "ground_state": {"method": "r²SCAN", "program": "dft", "energy_above_hull_meV_per_atom": 0, "magnetic_order": "none"}, "notes_on_the_results": {"notes": ["The direction of the lowest principal value lies along b.", "The conductivity would be 15% higher without four-phonon scattering, and 1% lower in the relaxation-time approximation.", "Our own correction for the longest sound waves, which phono3py's mesh samples poorly, gives 10% of the conductivity.", "Tunnelling isn't calculated again for the mean values without four-phonon scattering, with one isotope of each element and in grains, but is held at 0.81 W/(m K).", "By the fitted force constants, the lowest optical mode at Γ is 83 cm⁻¹, with 72% of its kinetic energy on Ca and 26% on O (18% on O3); and the lowest mode of the waves that double the cell, at q = (1/2, 1/2, 0), is 65 cm⁻¹, moving the atoms mostly along c, with 65% of its kinetic energy on Ca, 22% on Ti and 11% on O. But a separate calculation by frozen waves gave 45 cm⁻¹ for the lowest mode of the waves that double the cell. So at least one of the two calculations is off there, and the conductivity may be too.", "A separate calculation of its harmonic spectrum, by frozen waves, found no imaginary mode at its own wavevectors."]}, "run_times": {"this_property": ["Drawing of randomly displaced supercells: 2 s on 4 vCPUs (AMD EPYC).", "r²SCAN single point, 70 runs: from 8 s (80 atoms, 4 k-points) to 19 s (80 atoms, 2×2×2 k-mesh) on 16 vCPUs (AMD EPYC), summing to 14 min.", "r²SCAN single point, 20 runs: from 19 s (64 atoms, 4 k-points) to 48 s (48 atoms, 9 k-points) on 4 vCPUs, summing to 11 min.", "r²SCAN DFPT permittivity and Born charges with their ground state (16 atoms, 48 k-points, further k-points of its own for the field's response): 12 s on 16 vCPUs (AMD EPYC).", "phono3py and FourPhonon, phonon Boltzmann transport with three-phonon scattering and randomly sampled four-phonon processes, after a fit of force constants to given forces (16 atoms, 490 three-phonon q-points): 7.6 min on 16 vCPUs (AMD EPYC).", "Together these used 6.4 vCPU-hours."]}}